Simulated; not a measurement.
{"formula": "PtZnSi", "space_group": "Pnma", "property": "orbital make-up of the electronic states", "method": {"name": "r²SCAN, with Löwdin's projections of the states", "program": "our DFT code", "known_error": "In our tests on 61 crystals, our DFT code and VASP agreed within 0.05 eV on a centre and 1 point on a share nine times in ten, but another choice of orbitals often changes a share by 10 to 60% of itself, and typically moves a centre by 0.1 eV, or by 0.3 for an early metal's d and 0.7 for a metal's p."}, "notes": ["Our DFT code projects the states on free atoms' orbitals, made orthogonal by Löwdin's method, and our own script averages over energy, so counts and shares are approximate.", "A shell's centre is the mean energy of the middle 80% of its filled states, over all its element's atoms, and its marks are the means around their 10% and 90% points. Its count includes its share of the bonds, so a formally empty shell has one too.", "In our tests against measurement (in arXiv:1505.05245 and arXiv:2007.11150), r²SCAN put the d states of Zn and Cd 1.6 to 3.2 eV too high.", "Energies are from the Fermi level, and states are counted down to −12 eV, or −17 for Zn 3d and Si 3p. A shell may have gaps between its marks, so its centre is a mean and needn't be a level. Weight in a distant band can pull a mark far out, and the centre too.", "Densities of states are of both spins, and are converged to about 5%, except beside narrow peaks and in dips. Those at the Fermi level are averaged over about 0.1 eV, so beside a steep edge they take in its tail.", "The rest of the states lies in shells that aren't named, such as most elements' outer s, or in no orbital, as between the atoms. Most metals' empty p shells aren't projected on, so their neighbours' counts and shares take in part of that weight.", "These states are calculated without spin–orbit coupling, which would split Pt 5d."], "caution": "The crystal's structure or ground state is in some doubt; see the notes after the results.", "values": {"filled_shells": {"Pt 5d": {"electrons_per_atom": 9.0, "centre_eV": -4.79, "lower_mark_eV": -7.2, "upper_mark_eV": -2.8}, "Zn 3d": {"electrons_per_atom": 10.0, "centre_eV": -7.87, "lower_mark_eV": -8.3, "upper_mark_eV": -6.9}, "Si 3p": {"electrons_per_atom": 3.0, "centre_eV": -4.55, "lower_mark_eV": -8.1, "upper_mark_eV": -1.0}}, "states_at_the_fermi_level_per_eV_per_atom": 0.29, "mean_states_per_eV_per_atom_in_ranges_from_the_fermi_level": {"−1.5 to 0 eV": 0.28, "−0.3 to 0 eV": 0.23, "0 to 0.3 eV": 0.32, "0 to 1.5 eV": 0.29}, "shares_at_the_fermi_level_percent": {"Si 3p": 46, "Pt 5d": 25, "Zn 3d": 1, "the rest": 28}, "states_at_the_fermi_level_per_eV_per_atom_of_its_element": {"Pt 5d": 0.22, "Zn 3d": 0.009, "Si 3p": 0.4}}, "structure": {"cell": {"a": 8.504, "b": 3.802, "c": 5.863}, "sites": [["Pt", "4c", 0.1088, 0.25, 0.1703], ["Zn", "4c", 0.3958, 0.25, 0.9908], ["Si", "4c", 0.3272, 0.25, 0.4274]], "relaxed_in": "r²SCAN", "starting_structure": "a guess, made by putting other elements into another crystal's structure, and relaxing or resizing it with learned potentials"}, "ground_state": {"method": "r²SCAN", "program": "our DFT code", "energy_above_hull_meV_per_atom": 0, "magnetic_order": "none"}, "notes_on_the_results": {"notes": ["Within 1.5 eV of the Fermi level the density of states, per eV and atom and averaged over about 0.1 eV, is highest (0.46) at −1.30 eV. Within 1.5 eV of the Fermi level it is lowest (0.17) at −0.60 eV.", "The remaining notes are on the crystal's structure and ground state.", "Learned potentials relaxed some other structures of this formula and put them higher, and DFT didn't calculate them, so one may still be lower."]}, "run_times": {"this_property": ["Our DFT code, r²SCAN single point with density of states (12 atoms, 216 k-points, 1,496-point k-mesh for the density of states): 23 s on 16 vCPUs (AMD EPYC)."]}}